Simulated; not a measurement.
{"formula": "SmTl", "space_group": "P4/mmm", "property": "phonon-limited electrical resistivity", "method": {"name": "An attempt at harmonic phonons and their coupling to each spin's electrons by linear response in PBEsol, without spin–orbit coupling", "program": "our DFT code", "known_error": "It leaves out magnons and disorder of the spins, and in our tests it gave 0.24 to 0.79 times the measured resistivities of seven magnets that are ordered at 300 K, and Fe's current a polarisation of 21%, against 77% measured in a film (arXiv:2412.20531), but no crystal in those tests has 4f moments."}, "notes": ["It's in PBEsol since we don't run r²SCAN's linear response on magnets.", "The remaining notes are on the crystal's structure and ground state.", "Sm is calculated as trivalent, with its 4f electrons held in the core, so their moment and levels are left out. Its PAW file is pslibrary's, regenerated with an added f projector that was set by agreement with VASP.", "The ground state's values with spin–orbit coupling are our DFT code's without it, plus the changes that VASP finds in r²SCAN, since our DFT code can't add it with our PAW files that hold 4f electrons in the core."], "caution": "The crystal's structure or ground state is in some doubt; see the notes after the results.", "values": {"resistivity_300K_microohm_cm": null}, "structure": {"cell": {"a": 3.592, "c": 4.356}, "sites": [["Sm", "1a", 0, 0, 0], ["Tl", "1d", 0.5, 0.5, 0.5]], "relaxed_in": "r²SCAN", "starting_structure": "a measured one from the Crystallography Open Database"}, "ground_state": {"method": "r²SCAN", "program": "our DFT code", "energy_above_hull_meV_per_atom": 0, "magnetic_order_without_4f_moments": "antiferromagnetic", "kind_of_order_is_decided_in_this_method": false}, "notes_on_the_results": {"notes": ["No value is given. PBEsol loses its moments, so the response would be of another state than the ground state's. Either state may be the real one.", "The remaining notes are on the crystal's structure and ground state.", "The magnetic order is undecided, since the lowest states are too close to rank with confidence. DFT often gives a metal weak moments, outside its 4f shells, that the real one lacks, so this one's may not be real. In the real crystal, ordered 4f spins can induce such weak moments, and set their order."]}, "run_times": {"this_property": ["Our DFT code, PBEsol single point (4 atoms, 100 k-points, spin-polarised): 5 s on 4 vCPUs (Intel Xeon).", "Our DFT code, PBEsol relaxation, 2 runs (4 atoms): 23 s (384 k-points, 6 steps) and 1.9 min (1,960 k-points, 9 steps) on 4 vCPUs (Intel Xeon).", "Our DFT code, PBEsol relaxation (4 atoms, 1,960 k-points, spin-polarised, 2 steps): 14 s on 16 vCPUs (Intel Xeon).", "Together these used 13 vCPU-minutes."]}}